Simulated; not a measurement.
{"formula": "C9H12N2O5", "space_group": "P2_1", "property": "electric field gradients and quadrupole couplings", "method": {"name": "r²SCAN+rVV10", "program": "dft", "known_error": "In our tests on 74 crystals, 83 quadrupole couplings of various elements lay typically 10% from the measured ones, and within 25% four times in five, though small ones can be far off."}, "notes": ["The gradients are for atoms at rest. Vzz is the tensor's principal value of largest size. A coupling is the size of eQVzz/h, for the isotope's tabulated quadrupole moment Q (Stone, IAEA, INDC(NDS)-0833, 2021). A site's number counts its element's sites in the structure's order.", "Our tests had no ²H, and no ¹⁴N in a molecule. Where water or a CH₃, NH₃ or NH₄ group turns, a measured coupling is an average, and can be far smaller.", "The remaining notes are on the crystal's structure and ground state.", "In a crystal of molecules, the gap in r²SCAN+rVV10 was typically 35 to 45% narrower than by G₀W₀ in our tests."], "caution": "Some of these results are doubtful; see the notes after them.", "values": {"sites": {"C1": {"Vzz_1e21_V_per_m2": 3.82, "asymmetry": 0.23}, "C2": {"Vzz_1e21_V_per_m2": 3.04, "asymmetry": 0.12}, "C3": {"Vzz_1e21_V_per_m2": 1.21, "asymmetry": 0.83}, "C4": {"Vzz_1e21_V_per_m2": 3.45, "asymmetry": 0.25}, "C5": {"Vzz_1e21_V_per_m2": 3.19, "asymmetry": 0.24}, "C6": {"Vzz_1e21_V_per_m2": 3.21, "asymmetry": 0.39}, "C7": {"Vzz_1e21_V_per_m2": -3.03, "asymmetry": 0.68}, "C8": {"Vzz_1e21_V_per_m2": 2.7, "asymmetry": 0.1}, "C9": {"Vzz_1e21_V_per_m2": 3.38, "asymmetry": 0.22}, "H1": {"Vzz_1e21_V_per_m2": 2.66, "asymmetry": 0.04, "isotope": "2H", "quadrupole_coupling_size_MHz": 0.184, "highest_NQR_line_MHz": 0.14}, "H2": {"Vzz_1e21_V_per_m2": 2.78, "asymmetry": 0.06, "isotope": "2H", "quadrupole_coupling_size_MHz": 0.192, "highest_NQR_line_MHz": 0.147}, "H3": {"Vzz_1e21_V_per_m2": 2.86, "asymmetry": 0.03, "isotope": "2H", "quadrupole_coupling_size_MHz": 0.197, "highest_NQR_line_MHz": 0.15}, "H4": {"Vzz_1e21_V_per_m2": 3.01, "asymmetry": 0.03, "isotope": "2H", "quadrupole_coupling_size_MHz": 0.208, "highest_NQR_line_MHz": 0.157}, "H5": {"Vzz_1e21_V_per_m2": 2.45, "asymmetry": 0.06, "isotope": "2H", "quadrupole_coupling_size_MHz": 0.169, "highest_NQR_line_MHz": 0.129}, "H6": {"Vzz_1e21_V_per_m2": 2.66, "asymmetry": 0.05, "isotope": "2H", "quadrupole_coupling_size_MHz": 0.184, "highest_NQR_line_MHz": 0.14}, "H7": {"Vzz_1e21_V_per_m2": 3.33, "asymmetry": 0.14, "isotope": "2H", "quadrupole_coupling_size_MHz": 0.23, "highest_NQR_line_MHz": 0.181}, "H8": {"Vzz_1e21_V_per_m2": 2.64, "asymmetry": 0.06, "isotope": "2H", "quadrupole_coupling_size_MHz": 0.182, "highest_NQR_line_MHz": 0.139}, "H9": {"Vzz_1e21_V_per_m2": 3.3, "asymmetry": 0.12, "isotope": "2H", "quadrupole_coupling_size_MHz": 0.228, "highest_NQR_line_MHz": 0.178}, "H10": {"Vzz_1e21_V_per_m2": 2.88, "asymmetry": 0.02, "isotope": "2H", "quadrupole_coupling_size_MHz": 0.199, "highest_NQR_line_MHz": 0.15}, "H11": {"Vzz_1e21_V_per_m2": 2.13, "asymmetry": 0.04, "isotope": "2H", "quadrupole_coupling_size_MHz": 0.147, "highest_NQR_line_MHz": 0.112}, "H12": {"Vzz_1e21_V_per_m2": 2.84, "asymmetry": 0.06, "isotope": "2H", "quadrupole_coupling_size_MHz": 0.196, "highest_NQR_line_MHz": 0.15}, "O1": {"Vzz_1e21_V_per_m2": -12.4, "asymmetry": 0.59, "isotope": "17O", "quadrupole_coupling_size_MHz": 7.69, "highest_NQR_line_MHz": 2.17}, "O2": {"Vzz_1e21_V_per_m2": -13.2, "asymmetry": 0.47, "isotope": "17O", "quadrupole_coupling_size_MHz": 8.16, "highest_NQR_line_MHz": 2.36}, "O3": {"Vzz_1e21_V_per_m2": -22.2, "asymmetry": 0.65, "isotope": "17O", "quadrupole_coupling_size_MHz": 13.8, "highest_NQR_line_MHz": 3.86}, "O4": {"Vzz_1e21_V_per_m2": -21.9, "asymmetry": 0.7, "isotope": "17O", "quadrupole_coupling_size_MHz": 13.6, "highest_NQR_line_MHz": 3.77}, "O5": {"Vzz_1e21_V_per_m2": -12.6, "asymmetry": 0.79, "isotope": "17O", "quadrupole_coupling_size_MHz": 7.78, "highest_NQR_line_MHz": 2.13}, "N1": {"Vzz_1e21_V_per_m2": 2.71, "asymmetry": 0.32, "Vzz_axis": "towards a neighbouring C", "isotope": "14N", "quadrupole_coupling_size_MHz": 1.34, "highest_NQR_line_MHz": 1.11}, "N2": {"Vzz_1e21_V_per_m2": -2.44, "asymmetry": 0.06, "Vzz_axis": "at 61° to its shortest bond (to O)", "isotope": "14N", "quadrupole_coupling_size_MHz": 1.21, "highest_NQR_line_MHz": 0.923}}}, "structure": {"cell": {"a": 6.117, "b": 5.234, "c": 15.422, "beta": 101.76}, "sites": [["C", "2a", 0.0165, 0, 0.1189], ["C", "2a", 0.0913, 0.6388, 0.6403], ["C", "2a", 0.1576, 0.3023, 0.7611], ["C", "2a", 0.1674, 0.8372, 0.5944], ["C", "2a", 0.185, 0.357, 0.8609], ["C", "2a", 0.2344, 0.5184, 0.7105], ["C", "2a", 0.389, 0.913, 0.6198], ["C", "2a", 0.4573, 0.5968, 0.7331], ["C", "2a", 0.4638, 0.2941, 0.3116], ["H", "2a", 0.0154, 0.7512, 0.2675], ["H", "2a", 0.0807, 0.0766, 0.3794], ["H", "2a", 0.0564, 0.9324, 0.5405], ["H", "2a", 0.2038, 0.1387, 0.9753], ["H", "2a", 0.1086, 0.9732, 0.883], ["H", "2a", 0.2594, 0.1337, 0.7548], ["H", "2a", 0.2628, 0.6126, 0.0664], ["H", "2a", 0.333, 0.475, 0.8839], ["H", "2a", 0.2735, 0.3468, 0.1085], ["H", "2a", 0.2916, 0.3546, 0.294], ["H", "2a", 0.3822, 0.044, 0.9124], ["H", "2a", 0.4288, 0.0017, 0.2135], ["O", "2a", 0.0538, 0.2161, 0.1547], ["O", "2a", 0.1329, 0.8974, 0.0704], ["O", "2a", 0.3399, 0.2356, 0.5158], ["O", "2a", 0.3341, 0.6945, 0.3992], ["O", "2a", 0.3486, 0.4527, 0.0706], ["N", "2a", 0.2208, 0.1142, 0.911], ["N", "2a", 0.4708, 0.1283, 0.5755]], "relaxed_in": "r²SCAN+rVV10", "starting_structure": "a measured one from the Crystallography Open Database"}, "ground_state": {"method": "r²SCAN+rVV10", "program": "dft", "energy_above_hull_meV_per_atom": 265, "magnetic_order": "none"}, "notes_on_the_results": {"notes": ["By Löwdin's projections, N1's p orbital along the axis of Vzz holds 1.26 electrons, and the two across it 1.42 each on average; N2's p orbital along the axis of Vzz holds 1.13 electrons, and the two across it 1.05 each on average. These counts move charge from anions to cations, so they compare only between sites with like neighbours, and to about 0.03 electron. In our tests an imbalance of under 0.2 electron followed the gradient poorly.", "Where the asymmetry is near 1, Vzz's sign and axis say little.", "The remaining notes are on the crystal's structure and ground state.", "Its volume ends 5% smaller than in the measured structure from which it began. The calculation leaves out thermal and zero-point expansion."]}, "run_times": {"this_property": ["r²SCAN+rVV10 single point with electric field gradients (56 atoms, 80 k-points): 27 s on 16 vCPUs (AMD EPYC).", "r²SCAN+rVV10 single point (56 atoms, 80 k-points): 43 s on 16 vCPUs (AMD EPYC).", "Together these used 19 vCPU-minutes."]}}